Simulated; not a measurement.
{"step": "H2O* + O* → 2 OH*", "face": "Rh(100)", "about": "Part of a network of reactions for the thermal atomic layer deposition of Rh on itself. The slab was cut from the crystal at rev-vdW-DF2's lattice (a = 3.811 Å), and is 7.6 Å thick, with its lowest 60% of atoms held. In rev-vdW-DF2 its surface energy is 14% above that of the lowest face that was tried, (111). In rev-vdW-DF2's tests of this slab with Cl, CO and an adatom, a finer k-mesh than the energies' moved an energy of adsorption by up to 0.01 eV (0.6%), a wider cell (where the site was the same) by 0.007 eV (0.4%), and more held layers by 0.02 eV (1.1%), where the percentages are of those energies' mean size.", "method": "Plane-wave PAW DFT in our DFT code. rev-vdW-DF2 made the structures and vibrations, from starts that learned potentials proposed, and r²SCAN+rVV10, optB88-vdW and RPBE are single points on those structures. optB88-vdW is close kin to rev-vdW-DF2, so their agreement shows little, and RPBE has no dispersion, so it binds large fragments too weakly. A star marks what is adsorbed. Each fragment is alone in its cell on a clean face, where a film that grows is crowded and rough. Energies are electronic, with no zero-point energy unless they say so. The slab is Rh80, with its lowest 48 atoms held, in a cell of 1.16 nm² by 22.5 Å, with a dipole correction. Its k-mesh is 2×2 shifted for structures and 3×3 for energies, which are extrapolated from a Gaussian smearing of 0.2 eV. Each energy had a search for lower electronic states. rev-vdW-DF2's also tested for a magnet, and the other methods have spin only where it found one. Wavenumbers are with the slab held still, so by the reduced mass the stretch of a bond to one of its atoms is too low, by up to about half where that atom is much the lighter. Reactants and products are each at their lowest found, and apart, from runs that aren't among those timed here. Atoms count as bonded within 1.22 times the sum of their covalent radii plus 0.1 Å, and hollows of different stacking aren't told apart.", "search": "The learned potential PET-MAD began 18 scans and 40 guesses with the bonds half made, and refined the lowest, which it also tried at 24 other places. Another learned potential climbed from 32 copies of the lowest tops. DFT tried 2 of the lowest paths, and a lower one may exist. Moves between sites and conformers are taken to be faster than the step. One calculator jumped between all these structures, which is the likely cause of any warning on its trajectory's energy.", "known_errors": ["Against 15 barriers of small molecules on Ru, Rh, Ir and NiAl, derived from measurements (three are those of functionals that match molecular beams, one of them RPBE), the mean absolute error was 0.41 eV (46% of the mean size) in rev-vdW-DF2, 0.50 (55%) in r²SCAN+rVV10, 0.35 (39%) in optB88-vdW and 0.16 (18%) in RPBE. On average rev-vdW-DF2 put the 7 from the gas 0.56 eV (77%) too low, the 5 splittings on the surface 0.29 eV (31%) too low and the 3 recombinations 0.28 eV (22%) too high. In rev-vdW-DF2, 29 differences between them of over 0.2 eV (0.87 on average) were 58% off, and 86% had the right sign. So rev-vdW-DF2 missed our pass mark (0.2 eV and 25%, with differences under 50% off and 85% right in sign). RPBE met it. Trends between faces are barely tested. No measured case had a halogen, a precursor or a large ligand, or was on Mo or a silicide.", "A random 162 steps were searched again on PET-MAD alone, about three times as hard and from another seed. In rev-vdW-DF2 its top was over 0.1 eV lower (about 14% of a typical barrier) in 24, and that much higher in 11. Only 10 of the lower ones were converged saddles that lead to the products, and those were at most 0.5 eV lower.", "As a test of the program alone, VASP made r²SCAN+rVV10 single points on the same structures for 1099 steps of smaller fragments without spin. Its barriers differed from our DFT code's by a mean 0.004 eV (0.6% of their mean size), and by at most 0.03."], "outcome": "The top is a saddle that was converged on DFT's forces, with a negative curvature along its mode. DFT relaxations from its two sides gave the structures before and after it. Those could stop at 0.05 eV/Å, so either may be a shelf and no true minimum. The saddle's mode hardly changes the reacting O–H or H–O distance, so it's mainly another motion, such as a turn, a slide or an approach to the slab.", "top_above_the_reactants_eV": {"rev-vdW-DF2": -0.07, "r²SCAN+rVV10": -0.06, "optB88-vdW": -0.09, "RPBE": -0.02, "range": "0.07 eV, of values near zero (0.03 eV without RPBE)"}, "reaction_energy_eV": {"rev-vdW-DF2": -0.34, "r²SCAN+rVV10": -0.41, "optB88-vdW": -0.37, "RPBE": -0.29, "range": "0.12 eV, 34% of their mean size (0.07 eV without RPBE)", "signs": "agree"}, "rates": {"about": "By transition-state theory, at kT/h over the highest in free energy of the top and the two sides, with no tunnelling, diffusion or count of equivalent paths. Where two fragments meet, a constant is per site, and is to be multiplied by both coverages. The adsorbate's atoms vibrate harmonically on a rigid slab, with imaginary modes and those under 50 cm⁻¹ raised to that, which understates the entropy of what is loosely bound.", "°C": [200, 300, 400], "forward": {"rev-vdW-DF2_zero_point_change_to_the_top_eV": 0.02, "rev-vdW-DF2_prefactor_over_the_top_at_300_°C_per_s": "6.6e+10", "log10_rate_constant_per_s": {"rev-vdW-DF2": [11.4, 11.2, 11.1], "r²SCAN+rVV10": [11.3, 11.2, 11.0], "optB88-vdW": [11.6, 11.4, 11.2], "RPBE": [10.9, 10.8, 10.7], "range": [0.7, 0.6, 0.5], "range_without_RPBE": [0.3, 0.2, 0.2]}}, "backward": {"rev-vdW-DF2_zero_point_change_to_the_top_eV": -0.01, "rev-vdW-DF2_prefactor_over_the_top_at_300_°C_per_s": "2.5e+12", "log10_rate_constant_per_s": {"rev-vdW-DF2": [9.6, 10.1, 10.4], "r²SCAN+rVV10": [8.8, 9.4, 9.9], "optB88-vdW": [9.5, 10.0, 10.3], "RPBE": [9.6, 10.1, 10.4], "range": [0.8, 0.7, 0.5], "range_without_RPBE": [0.8, 0.7, 0.5]}}}, "in_rev-vdW-DF2": {"apart": {"H2O*": "O to 1 Rh", "O*": "O to 4 Rh", "OH*": "O to 2 Rh"}, "along_the_path": {"before": {"eV_against_the_top_on_the_structures_mesh": -0.02, "parting_O1–H2_Å": 1.01, "forming_H2–O4_Å": 1.67, "bonded": "O to 1 Rh; O to 2 Rh"}, "top": {"eV_against_the_top_on_the_structures_mesh": 0.0, "parting_O1–H2_Å": 1.03, "forming_H2–O4_Å": 1.56, "bonded": "O to 1 Rh; O to 2 Rh"}, "after": {"eV_against_the_top_on_the_structures_mesh": -0.47, "parting_O1–H2_Å": 1.73, "forming_H2–O4_Å": 1.0, "bonded": "O to 2 Rh (×2)"}}, "at_the_top": {"bonds_to_the_slab_Å": {"O1–Rh(s)": [2.21], "O4–Rh(s)": [1.93, 1.94]}, "own_bonds_Å": {"O1–H2": 1.03, "O1–H3": 0.97}, "bader_charge_e": -0.76, "bader_charges_e": {"O1": -1.12, "H2": 0.62, "H3": 0.57, "O4": -0.83}, "work_function_eV": {"clean": 5.37, "with_it": 4.98}, "d_band_centre_of_the_bonded_atoms_when_clean_eV": -1.7, "largest_move_of_a_slab_atom_Å": 0.13, "wavenumbers_cm-1": "78i 139 228 319 382 417 465 603 942 1482 2636 3668", "structure_Å": "O1 0.00 0.00 2.04; H2 1.01 -0.16 2.04; H3 -0.26 0.54 2.81; O4 2.42 -0.42 1.42; Rh(s) -0.30 0.96 0.07; Rh(s) 2.46 -1.84 0.11; Rh(s) 2.49 0.98 0.09"}}, "notes": ["In rev-vdW-DF2, r²SCAN+rVV10, optB88-vdW the top lies below the reactants or the products, so the barrier is only the rise to the higher of those."], "notes_on_the_results": {"doubts": ["The minimum just after the top lies 0.23 eV below the products apart, so the way back from there is that much higher."]}, "run_times": ["a search for a fragment's poses with the learned potential PET-MAD (83 atoms): 210 s on 16 vCPUs (Intel Xeon).", "a search for a step's saddles with the learned potential PET-MAD (84 atoms): 1,725 s on 16 vCPUs (Intel Xeon).", "rev-vdW-DF2 search for a saddle and its ends in our DFT code, with the learned potential PET-MAD choosing the steps, 2 runs (84 atoms): 307 to 1,242 s each on 16 vCPUs (AMD EPYC, Intel Xeon).", "rev-vdW-DF2 relaxation of a slab in our DFT code (80 atoms): 67 s on 16 vCPUs (Intel Xeon).", "rev-vdW-DF2 single point on a slab in our DFT code, with a search for lower electronic states, 3 runs (80 to 84 atoms): 26 to 556 s each on 16 vCPUs (AMD EPYC).", "r²SCAN+rVV10 single point on a slab in our DFT code, with a search for lower electronic states, 2 runs (80 to 84 atoms): 296 to 309 s each on 16 vCPUs (Intel Xeon).", "optB88-vdW single point on a slab in our DFT code, with a search for lower electronic states, 2 runs (80 to 84 atoms): 63 to 98 s each on 16 vCPUs (AMD EPYC, Intel Xeon).", "RPBE single point on a slab in our DFT code, with a search for lower electronic states, 2 runs (80 to 84 atoms): 41 to 153 s each on 16 vCPUs (Intel Xeon).", "searches for saddles and their ends with a learned potential, and not DFT (84 atoms): 23 s on one shared H100.", "rev-vdW-DF2 force constants of an adsorbate by finite differences in our DFT code (84 atoms): 459 s on 16 vCPUs (AMD EPYC)."]}